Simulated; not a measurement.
{"formula": "CaLaPt2Ga2", "space_group": "P-3m1", "property": "optical response and colour of a metal", "method": {"name": "r²SCAN", "program": "dft", "known_error": "In our tests on 21 metals, its reflectance near 633 nm missed the measured one by 4 percentage points in the median, but by 19 to 28 in copper, TiN and AuAl₂, and in an earlier test by 38 in VN."}, "notes": ["The spectrum is that of independent particles, without local fields or spin–orbit coupling. The free electrons' damping isn't calculated, but taken as 0.1 eV. The transitions between bands are smeared by 0.1 eV, and their lifetimes, which would smooth peaks and dips, are left out.", "A reflectance is a flat surface's at normal incidence, and the colour is that of its mirror reflection in daylight. They and ε are means over polarisations. The film is free-standing and has that mean ε, and the sunlight is AM1.5G. The sphere is far smaller than the wavelength, and a value for a range is a mean over photon energy. The dip is the lowest clear local minimum from 390 to 750 nm, and its place is only rough.", "r²SCAN misplaces the f levels of La, so the transitions from or to them are unreliable.", "The lowest plasmon is taken as the first energy at which ε₁ rises through zero with an ε₂ under 2, or under 5 if that zero is sharp. The strongest peak of energy loss can lie far higher. Over 8 eV ε₁ often grazes zero, so the plasmon can be many eV wide, and another zero could have counted. Its energy hasn't been tested against measurement."], "structure": {"cell": {"a": 4.407, "c": 7.76}, "sites": [["Ca", "1a", 0, 0, 0], ["La", "1b", 0, 0, 0.5], ["Pt", "2d", "1/3", "2/3", 0.2445], ["Ga", "2d", "1/3", "2/3", 0.768]], "relaxed_in": "r²SCAN", "starting_structure": "a calculated one from the Alexandria database"}, "values": {"unscreened_plasma_energy_of_free_electrons_eV": 4.87, "least_unscreened_plasma_energy_over_polarisations_eV": 3.54, "polarisation_of_plasmon_and_onset": "across c", "lowest_plasmon_eV": 12.65, "interband_onset_eV": null, "reflectance_percent": {"450 nm": 37, "550 nm": 48, "633 nm": 55, "650 nm": 57}, "permittivity_at_633_nm": {"ε1": -5.6, "ε2": 8.5}, "dip_in_reflectance": {"wavelength_nm": 420, "reflectance_percent": 35}, "interband_ε2": {"0.5 eV": 66, "0.75 eV": 45, "1 eV": 30, "1.25 eV": 21, "1.5 eV": 12, "2 eV": 8.0, "3 eV": 9.3, "5 eV": 5.7}, "plasmonic_quality_−ε1/ε2_at_633_nm": 0.66, "colour_CIELAB": {"L*": 75, "a*": 1, "b*": 11, "C*": 11}, "sunlight_absorbed_by_an_opaque_piece_percent": 38, "daylight_through_a_10_nm_film_percent": 46, "width_of_hyperbolic_range_eV": 0.0, "absorption_of_a_small_sphere_in_water_um2_per_um3": {"400 to 700 nm": 26, "700 to 1350 nm": 6.7}, "mean_interband_ε2_from_800_to_2500_nm": 32}, "ground_state": {"method": "r²SCAN", "program": "dft", "energy_above_hull_meV_per_atom": 37, "magnetic_order": "none"}, "notes_on_the_results": {"notes": ["The free electrons' plasma energy is 4.87 eV (5.4 across c and 3.5 along c). The plasmon is given for light polarised across c, where the crystal conducts best. That polarisation's ε₁ first rises through zero at 2.91 eV, but with an ε₂ of 6.1 that is too damped to count as a plasmon. The lowest zero that is sharp, or has little loss, is the plasmon at 12.65 eV.", "Up to 8 eV, the mean ε₂ of the transitions between bands has a local peak of 11 at 3.2 eV. For light polarised across c, the ε₂ of the transitions between bands is already over 1 at 0.3 eV, the lowest energy that is looked at, so no onset is given. A clear window, in which it stays under 1 just above the plasmon, is looked for only where the plasmon lies under 5 eV.", "At 633 nm, by axis, ε is −8.3 + 9.4i across c and −0.37 + 6.9i along c. Depending on the polarisation, it reflects 65% across c and 37% along c, a contrast of 27 points by the unrounded values.", "Between 0.5 and 5 eV, a small sphere of it in water absorbs with its most prominent peak at 2.68 eV, where its cross-section for each volume is 34 μm² per μm³ and ε is −2.4 + 6.4i for the polarisation that absorbs most. By 5 eV that cross-section has risen further, to 73. The sphere's plasmon needs ε₁ near −3.5 and a small ε₂.", "From 5.88 eV to 7.53 eV, ε₁ is negative for one polarisation and positive for another, and that is the widest of several such stretches. But to count as hyperbolic it has to be larger in size than ε₂ in both, and no such range is 0.05 eV wide. Within that stretch it comes nearest at 6.87 eV, where ε is −2.0 + 3.9i across c and 1.6 + 3.0i along c."]}, "run_times": {"this_property": ["r²SCAN single point with independent-particle optics (6 atoms, 576 k-points, 109 bands, k·p interpolation between the k-points): 70 s on 4 vCPUs (AMD EPYC)."]}}